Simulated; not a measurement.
{"formula": "VCr5Ir6", "space_group": "Immm", "property": "orbital make-up of the electronic states", "method": {"name": "r²SCAN, with Löwdin's projections of the states", "program": "our DFT code", "known_error": "In our tests on 61 crystals, our DFT code and VASP agreed within 0.05 eV on a centre and 1 point on a share nine times in ten, but another choice of orbitals often changes a share by 10 to 60% of itself, and typically moves a centre by 0.1 eV, or by 0.3 for an early metal's d and 0.7 for a metal's p."}, "notes": ["Our DFT code projects the states on free atoms' orbitals, made orthogonal by Löwdin's method, and our own script averages over energy, so counts and shares are approximate.", "A shell's centre is the mean energy of the middle 80% of its filled states, over all its element's atoms, and its marks are the means around their 10% and 90% points. Its count includes its share of the bonds, so a formally empty shell has one too.", "Energies are from the Fermi level, and states are counted down to −12 eV, or −17 for V 3d and Cr 3d. A shell may have gaps between its marks, so its centre is a mean and needn't be a level. Weight in a distant band can pull a mark far out, and the centre too.", "Densities of states are of both spins, and are converged to about 5%, except beside narrow peaks and in dips. Those at the Fermi level are averaged over about 0.1 eV, so beside a steep edge they take in its tail.", "The rest of the states lies in shells that aren't named, such as most elements' outer s, or in no orbital, as between the atoms. Most metals' empty p shells aren't projected on, so their neighbours' counts and shares take in part of that weight.", "These states are calculated without spin–orbit coupling, which would split Ir 5d.", "The remaining notes are on the crystal's structure and ground state.", "r²SCAN puts the magnetic metals Cr, Fe and Co too low in energy beside many of their compounds, so one that has been made can seem unstable, most of all where that element is among its competing phases.", "r²SCAN can give a metal moments that are too large, or that the real one lacks, and can choose the wrong order.", "r²SCAN's large moments on Cr made several metals' volumes over 5% too large in our tests."], "structure": {"cell": {"a": 3.875, "b": 7.276, "c": 11.607}, "sites": [["V", "2a", 0, 0, 0], ["Cr", "2d", 0.5, 0, 0.5], ["Cr", "4i", 0, 0, 0.3386], ["Cr", "4j", 0.5, 0, 0.1761], ["Ir", "4h", 0, 0.2639, 0.5], ["Ir", "8l", 0, 0.2426, 0.1662]], "relaxed_in": "r²SCAN", "starting_structure": "a calculated one from the Alexandria database"}, "values": {"filled_shells": {"V 3d": {"electrons_per_atom": 3.8, "centre_eV": -2.54, "lower_mark_eV": -5.3, "upper_mark_eV": -0.4}, "Cr 3d": {"electrons_per_atom": 5.0, "centre_eV": -2.08, "lower_mark_eV": -4.9, "upper_mark_eV": -0.4}, "Ir 5d": {"electrons_per_atom": 7.9, "centre_eV": -3.32, "lower_mark_eV": -5.4, "upper_mark_eV": -0.9}}, "states_at_the_fermi_level_per_eV_per_atom": 0.9, "mean_states_per_eV_per_atom_in_ranges_from_the_fermi_level": {"−1.5 to 0 eV": 1.26, "−0.3 to 0 eV": 1.09, "0 to 0.3 eV": 0.73, "0 to 1.5 eV": 0.68}, "shares_at_the_fermi_level_percent": {"Cr 3d": 42, "Ir 5d": 33, "V 3d": 8, "the rest": 16}, "states_at_the_fermi_level_per_eV_per_atom_of_its_element": {"V 3d": 0.89, "Cr 3d": 0.91, "Ir 5d": 0.6}}, "ground_state": {"method": "r²SCAN", "program": "our DFT code", "energy_above_hull_meV_per_atom": 2, "magnetic_order": "antiferromagnetic"}, "notes_on_the_results": {"notes": ["Within 1.5 eV of the Fermi level the density of states, per eV and atom and averaged over about 0.1 eV, is highest (1.56) at −0.75 eV. Within 1.5 eV of the Fermi level it is lowest (0.46) at +0.55 eV."]}, "run_times": {"this_property": ["Our DFT code, r²SCAN single point with density of states (24 atoms, 135 k-points, 918-point k-mesh for the density of states, spin-polarised): 88 s on 16 vCPUs (AMD EPYC)."]}}